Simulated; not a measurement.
{"formula": "Ca8Ir2Zn", "space_group": "Cm", "property": "plasma frequency and Fermi velocity", "method": {"name": "r²SCAN", "program": "The DFT code and BoltzTraP2 26.3.1", "known_error": "In our tests on 28 metals, its plasma frequencies missed the measured ones by 13% in the median and were mostly too high, most of all in the magnets Fe and FeSn, at 1.7 and 2.6 times the measured."}, "notes": ["BoltzTraP2 interpolated the bands from 1412 irreducible k-points. The sums over the Fermi surface are at 300 K, without spin–orbit coupling. The plasma frequency is Drude's, unscreened. All electrons are taken to have one mean free path λ, which isn't calculated. Correlations that make electrons heavier are left out."], "values": {"plasma_frequency_eV": 2.28, "rms_fermi_velocity_1e5_m_per_s": 3.37, "resistivity_times_mean_free_path_1e-16_ohm_m2": 33.4, "lowest_plasma_frequency_eV": 2.13, "highest_plasma_frequency_eV": 2.4, "resistivity_times_mean_free_path_along_best_axis_1e-16_ohm_m2": 31.1, "resistivity_times_mean_free_path_along_worst_axis_1e-16_ohm_m2": 38.2}, "structure": {"cell": {"a": 8.939, "b": 13.085, "c": 5.783, "beta": 103.7}, "sites": [["Ca", "2a", 0, 0, 0], ["Ca", "2a", 0.2397, 0, 0.5796], ["Ca", "4b", 0.1166, 0.2578, 0.7851], ["Ca", "4b", 0.3144, 0.3639, 0.3689], ["Ca", "4b", 0.4199, 0.1368, 0.1989], ["Ir", "4b", 0.1179, 0.1849, 0.2872], ["Zn", "2a", 0.6176, 0, 0.8753]], "relaxed_in": "r²SCAN", "starting_structure": "a calculated one from the Alexandria database"}, "ground_state": {"method": "r²SCAN", "program": "dft", "energy_above_hull_meV_per_atom": 59, "magnetic_order": "none"}, "notes_on_the_results": {"notes": ["The plasma frequency is 2.40 eV at 12° from a, 2.31 at 12° from the normal to the ab plane and 2.13 along b, with a root mean square of 2.28. On their own k-mesh, these sums have 0.53 states per eV and atom at the Fermi level.", "The resistivity times λ is 31.1 × 10⁻¹⁶ Ω m² at 17° from c, 31.9 at 17° from the normal to the bc plane and 38.2 along b, with a harmonic mean of 33.4."]}, "run_times": {"this_property": ["r²SCAN single point with band energies, 7 runs (11 atoms, 160 k-points): from 19 s (bands at 74 k-points) to 92 s (bands at 1,412 k-points) on 16 vCPUs (AMD EPYC), summing to 4.8 min.", "BoltzTraP2, band interpolation and Boltzmann transport, 4 runs (11 atoms, 7 bands): from 2 s (74 irreducible k-points) to 8 s (1,412 irreducible k-points) on 4 vCPUs (AMD EPYC), summing to 15 s.", "Together these used 78 vCPU-minutes."]}}